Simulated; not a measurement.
{"formula": "NaZnMoO4(OH)", "space_group": "Pnma", "property": "effective masses", "method": {"name": "r²SCAN without spin–orbit coupling or phonons, as the bare bands' conductivity masses, averaged over each edge's carriers at 300 K", "program": "The DFT code and BoltzTraP2 26.3.1", "known_error": "In our tests against HSE06 with spin–orbit coupling, r²SCAN's mean masses were 8% off for the electrons of 12 semiconductors and 13% off for the holes of nine, which were mostly too light."}, "notes": ["A carrier's mass is the harmonic mean over directions.", "The distance to the next band is the least at one k-point, among the states within 0.1 eV of the edge.", "Values are capped at 50 mₑ. A heavier mass is only rough, and the interpolation's noise can make it far too light.", "Coordinates of k are in the reciprocal axes of the conventional cell.", "The remaining notes are on the crystal's structure and ground state.", "In a wide-gap oxide of Ti, V, Nb, Ta, Mo or W, the gap in r²SCAN is typically 0 to 15% below the measured edge of absorption, by our tests."], "structure": {"cell": {"a": 7.83, "b": 6.124, "c": 9.218}, "sites": [["Na", "4c", 0.1374, 0.25, 0.3123], ["Zn", "4a", 0, 0, 0], ["Mo", "4c", 0.124, 0.25, 0.6709], ["O", "4c", 0.1324, 0.25, 0.0653], ["O", "4c", 0.3151, 0.25, 0.5629], ["O", "4c", 0.4536, 0.25, 0.9517], ["O", "8d", 0.1141, 0.0133, 0.7806], ["H", "4c", 0.2465, 0.25, 0.0229]], "relaxed_in": "r²SCAN", "starting_structure": "a measured one from the Crystallography Open Database"}, "values": {"electron_mass_mₑ": 2.5, "electron_masses_by_direction_mₑ": {"along a": 2.4, "along c": 2.6, "along b": 2.6}, "electron_density_of_states_mass_mₑ": 3.8, "effective_density_of_conduction_states_at_300_K_per_cm3": 1.9e+20, "conduction_bottom_at": "zone-boundary point k = (0, 0.5, 0)", "distance_to_the_next_conduction_band_eV": 0.0, "hole_mass_mₑ": 2.9, "hole_masses_by_direction_mₑ": {"along b": 0.98, "along a": "over 50", "along c": "over 50"}, "hole_density_of_states_mass_mₑ": 8.3, "effective_density_of_valence_states_at_300_K_per_cm3": 6e+20, "valence_top_at": "Γ", "distance_to_the_next_valence_band_eV": 0.0}, "ground_state": {"method": "r²SCAN", "program": "dft", "energy_above_hull_meV_per_atom": 0, "magnetic_order": "none"}, "notes_on_the_results": {"notes": ["Two bands meet at the conduction bottom, to within 5 meV.", "Holes, whose edge lies at Γ: 0.98 mₑ along b, 74 along a and 97 along c, with a harmonic mean of 2.88. Their density-of-states mass, with all bands and valleys, is 8.31 mₑ. At the edge's own wavevector, the next band lies 0.04 eV lower. Among the states within 0.1 eV of the edge, that vertical distance falls to zero."]}, "run_times": {"this_property": ["r²SCAN single point with band energies, 5 runs (36 atoms, 24 k-points): from 11 s (bands at 30 k-points) to 48 s (bands at 320 k-points) on 16 vCPUs (AMD EPYC), summing to 3.0 min.", "r²SCAN single point with band energies (36 atoms, 24 k-points, bands at 1 k-point): 16 s on 4 vCPUs (AMD EPYC).", "BoltzTraP2, band interpolation and Boltzmann transport (36 atoms, 12 bands, 429 irreducible k-points): 6 s on 4 vCPUs (AMD EPYC).", "Together these used 49 vCPU-minutes."]}}